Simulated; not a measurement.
{"formula": "Ti4MnIr3", "space_group": "I4/mmm", "property": "relaxed structure and formation energy", "method": {"name": "r²SCAN", "program": "dft", "known_error": "On alloys and other crystals with few anions or none in our tests, it missed measured formation enthalpies by 0.05 eV per atom and volumes by 1.5% on average. Its competing phases and elements may have used any of our builds. Put on one zero, their energies agreed within 0.13 meV per atom in nine of ten, but about one magnetic run in fifty ended in another state."}, "notes": ["A learned potential took the relaxation's first steps, and DFT finished it. No distortion of lower symmetry was looked for, except any that an order of spins or orbitals brings, so the crystal may be unstable against one.", "The values with spin–orbit coupling rest on a further run, with no atom moved. All the others leave it out.", "The hull is built from a list of measured and predicted phases of these elements, in the same method. Most of those were relaxed by a learned potential and then loosely by DFT, which in a few left the potential's cell as it was.", "In our tests the cohesive energies of 22 transition metals missed by 0.4 eV per atom on average, and a compound carries its elements' errors in proportion.", "The states at the Fermi level are averaged over about 0.1 eV.", "A label such as Ir1 counts that element's sites, in the structure's order.", "The formation energy is relative to ω-Ti (lower in r²SCAN than its usual form), antiferromagnetic δ-Mn (lower in r²SCAN than its usual form) and fcc Ir.", "Our list of phases has no other structure of this formula, so none was compared."], "values": {"formation_energy_eV_per_atom": -0.778, "energy_above_hull_meV_per_atom": 42, "cohesive_energy_eV_per_atom": 6.2, "band_gap_eV": 0.0, "states_at_fermi_level_per_eV_per_atom": 0.73, "unenhanced_sommerfeld_coefficient_mJ_per_K2_per_mol_of_atoms": 1.72, "density_g_per_cm3": 11.85, "volume_Å3_per_atom": 14.42, "magnetic_order": "none", "formation_energy_with_spin_orbit_eV_per_atom": -0.776, "band_gap_with_spin_orbit_eV": 0.0, "states_at_fermi_level_with_spin_orbit_per_eV_per_atom": 0.71, "dimensions_of_bonding": 3, "is_polar": false, "nearest_neighbours_Å": {"Ti–Ir": 2.62, "Ti–Mn": 2.62}, "neighbours": {"Ti": "2 Mn at 2.62 Å, 6 Ir (2 at 2.62, 2 at 2.64 and 2 at 2.75 Å) and 6 Ti (4 at 3.01, 1 at 3.05 and 1 at 3.29 Å)", "Mn": "8 Ti at 2.62 Å and 6 Ir (4 at 3.01 and 2 at 3.08 Å)", "Ir1": "8 Ti at 2.62 Å and 4 Mn at 3.01 Å", "Ir2": "8 Ti (4 at 2.64 and 4 at 2.75 Å), 4 Ir at 3.02 Å and 1 Mn at 3.08 Å"}, "lowest_mixture_of_other_formulas": [{"formula": "TiIr", "space_group": "Cmmm", "share_of_atoms": 0.5, "formation_energy_eV_per_atom": -0.957, "structure_is_from": "OQMD"}, {"formula": "Ti2MnIr", "space_group": "Fm-3m", "share_of_atoms": 0.5, "formation_energy_eV_per_atom": -0.682, "structure_is_from": "the Materials Project"}], "energy_above_that_mixture_meV_per_atom": 42}, "structure": {"cell": {"a": 4.263, "c": 12.695}, "sites": [["Ti", "8g", 0, 0.5, 0.1203], ["Mn", "2a", 0, 0, 0], ["Ir", "2b", 0, 0, 0.5], ["Ir", "4e", 0, 0, 0.2428]], "relaxed_in": "r²SCAN", "before_relaxation": {"source": "a calculated one from the Alexandria database", "space_group": "I4/mmm", "cell": {"a": 4.26, "c": 12.9}, "sites": [["Ti", "8g", 0, 0.5, 0.1202], ["Mn", "2a", 0, 0, 0], ["Ir", "2b", 0, 0, 0.5], ["Ir", "4e", 0, 0, 0.2443]]}}, "notes_on_the_results": {"notes": ["No lower state came from starting with parallel or opposed spins."]}, "run_times": {"relaxation_and_ground_state": ["The learned potential PET-OMat, first guess at the structure, which DFT may not use (8 atoms): 9 s on 4 vCPUs (Intel Xeon).", "r²SCAN single point, 9 runs: from 8 s (8 atoms, 392 k-points, light settings) to 49 s (16 atoms, 196 k-points, spin-polarised, light settings) on 4 vCPUs (AMD EPYC), summing to 2.8 min.", "r²SCAN single point, 5 runs (16 atoms, spin-polarised, light settings): from 11 s (196 k-points) to 30 s (288 k-points) on 16 vCPUs (AMD EPYC), summing to 99 s.", "r²SCAN relaxation (8 atoms, 288 k-points, 8 steps): 20 s on 4 vCPUs (AMD EPYC).", "r²SCAN relaxation, 5 runs: from 11 s (8 atoms, 800 k-points, 6 steps) to 49 s (16 atoms, 144 k-points, spin-polarised, 13 steps) on 16 vCPUs (AMD EPYC), summing to 2.5 min.", "r²SCAN single point, 3 runs (8 atoms, spin-polarised, light settings): from 27 s (392 k-points) to 55 s (576 k-points) on 4 vCPUs (AMD EPYC), summing to 2.0 min.", "r²SCAN single point with band energies (8 atoms, 400 k-points, bands at 184 k-points): 16 s on 4 vCPUs (AMD EPYC).", "r²SCAN single point with density of states (8 atoms, 147 k-points, 1,176-point k-mesh for the density of states): 11 s on 4 vCPUs (AMD EPYC).", "r²SCAN+SOC single point with density of states (8 atoms, 147 k-points, 1,176-point k-mesh for the density of states): 12 s on 16 vCPUs (AMD EPYC).", "Together these used 93 vCPU-minutes."]}}